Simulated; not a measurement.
{"formula": "Ag2Ta2O7", "space_group": "Fd-3m", "property": "magnetic ground state among collinear orders", "method": {"name": "r²SCAN", "program": "dft", "known_error": "On oxides and halides that come out as metals without a U in our tests, it told rightly whether a magnet has a net moment or is an antiferromagnet in 25 of 44, and gave moments to 32 of 38 that have no magnetic order. Its competing phases and elements may have used any of our builds. Put on one zero, their energies agreed within 0.13 meV per atom in nine of ten, but about one magnetic run in fifty ended in another state."}, "notes": ["The moments are spins alone, and a site's is that within a sphere whose radius is about 0.4 of its atom's shortest bond.", "A label such as O1 counts that element's sites, in the structure's order.", "The values with spin–orbit coupling rest on a further run, with no atom moved and the spins started along c. All the others leave it out.", "Without a U, r²SCAN can turn an insulating oxide or halide with moments into a metal.", "r²SCAN can give a metal moments that are too large, or that the real one lacks, and can choose the wrong order."], "caution": "Some of these results are doubtful; see the notes after them.", "structure": {"origin_choice": 2, "cell": {"a": 10.397}, "sites": [["Ag", "16c", 0, 0, 0], ["Ta", "16d", 0.5, 0.5, 0.5], ["O", "8a", 0.125, 0.125, 0.125], ["O", "48f", 0.4327, 0.125, 0.125]], "relaxed_in": "r²SCAN", "starting_structure": "a calculated one from the Alexandria database"}, "values": {"magnetic_order": "ferromagnetic", "kind_of_order_is_decided_in_this_method": false, "net_moment_μB_per_formula_unit": 1.98, "magnetisation_T": 0.16, "site_moments_μB": {"Ag": 0.41, "O1": 0.74, "O2": 0.06}, "spin_polarisation_at_fermi_level_percent": -54, "whole_band_gap_of_the_insulating_spin_eV": 3.32, "with_spin_orbit": {"sizes_of_spin_moments_μB": {"Ag": 0.41, "O": {"from": 0.05, "to": 0.75}}, "net_spin_moment_μB_per_formula_unit": 1.97}, "without_it_on_the_same_k_points": {"sizes_of_spin_moments_μB": {"Ag": 0.41, "O": {"from": 0.05, "to": 0.75}}, "net_spin_moment_μB_per_formula_unit": 2.0}, "list_of_orders": [{"order": "parallel spins", "energy_meV_per_magnetic_atom": 0}, {"order": "spins opposed in 1/8 of the Ag–O1 pairs at 2.25 Å, 1/4 of the Ag–Ag pairs at 3.68 Å and half at 6.37 Å", "energy_meV_per_magnetic_atom": 9.2}, {"order": "spins opposed in none of the Ag–O1 pairs at 2.25 Å, 1/3 of the Ag–Ag pairs at 3.68 Å and 2/3 at 6.37 Å (0.7 μB on only half of the O)", "energy_meV_per_magnetic_atom": 15.8}]}, "ground_state": {"method": "r²SCAN", "program": "dft", "energy_above_hull_meV_per_atom": 72}, "notes_on_the_results": {"notes": ["By their coarse meshes of k-points, the list's energies can be several meV off.", "The polarisation is averaged over about 0.1 eV, and is negative since it favours the minority spin.", "The magnetic order is undecided, since the lowest states are too close to rank with confidence. One of them has opposed spins and no net moment, and the values are for another.", "This is the lowest state found from 17 collinear starts. The list's distances and energies, per Ag, are from rougher runs with fewer k-points, on the structure relaxed from parallel spins. With the two compared states relaxed and with the full k-points, the best other state lies 0.4 meV per Ag higher. The list leaves out further states, from +19.2 up.", "It is a half-metal, with its gap in the majority spin. The polarisation's average reaches an edge of that gap, so the polarisation isn't a half-metal's 100% in the other spin, and the crystal may only be near one."]}}